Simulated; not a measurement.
{"formula": "Co3C", "space_group": "Pnma", "property": "Raman spectrum", "method": {"name": "harmonic modes at Γ, from force constants by displacements in r²SCAN", "program": "The DFT code, with our own scripts for the modes and their symmetries", "known_error": "In our tests on 8 metals, half of 23 measured Raman lines were met within 2.1%, but three were 13 to 15% off."}, "notes": ["Only a few kinds of bond are examined in naming a mode's motion, so it may also stretch others.", "The lines' areas aren't calculated.", "Scattering by magnons is left out.", "The k-points can move a metal's low modes far: in our tests a denser mesh raised one by half in one metal, and made a large imaginary one real in another.", "The remaining notes are on the crystal's structure and ground state.", "r²SCAN puts the magnetic metals Cr, Fe and Co too low in energy beside many of their compounds, so one that has been made can seem unstable, most of all where that element is among its competing phases.", "r²SCAN can give a metal moments that are too large, or that the real one lacks, and can choose the wrong order."], "caution": "Some of these results are doubtful; see the notes after them.", "structure": {"cell": {"a": 4.898, "b": 6.645, "c": 4.432}, "sites": [["Co", "4c", 0.0361, 0.25, 0.1594], ["Co", "8d", 0.1822, 0.0695, 0.6657], ["C", "4c", 0.3795, 0.25, 0.9444]], "relaxed_in": "r²SCAN", "starting_structure": "a calculated one from the Materials Project"}, "values": {"lines_allowed_by_symmetry": 24, "strongest_line_cm-1": null, "strongest_line_percent_of_area": null, "strongest_line_efficiency_1e-9_per_cm_per_sr": null, "total_efficiency_1e-9_per_cm_per_sr": null, "lines": [{"frequency_cm-1": 105, "symmetry": "B1g", "kinetic_energy_and_motion": "Co 88%"}, {"frequency_cm-1": 149, "symmetry": "Ag", "kinetic_energy_and_motion": "Co 97%"}, {"frequency_cm-1": 151, "symmetry": "B1g", "kinetic_energy_and_motion": "Co 100%"}, {"frequency_cm-1": 158, "symmetry": "B3g", "kinetic_energy_and_motion": "Co 95%"}, {"frequency_cm-1": 162, "symmetry": "B3g", "kinetic_energy_and_motion": "Co 100%"}, {"frequency_cm-1": 163, "symmetry": "B2g", "kinetic_energy_and_motion": "Co 91%"}, {"frequency_cm-1": 164, "symmetry": "Ag", "kinetic_energy_and_motion": "Co 99%"}, {"frequency_cm-1": 209, "symmetry": "Ag", "kinetic_energy_and_motion": "Co 94%"}, {"frequency_cm-1": 211, "symmetry": "B1g", "kinetic_energy_and_motion": "Co 100%"}, {"frequency_cm-1": 218, "symmetry": "B2g", "kinetic_energy_and_motion": "Co 95%"}, {"frequency_cm-1": 221, "symmetry": "Ag", "kinetic_energy_and_motion": "Co 98%"}, {"frequency_cm-1": 234, "symmetry": "B3g", "kinetic_energy_and_motion": "Co 86%"}, {"frequency_cm-1": 235, "symmetry": "B1g", "kinetic_energy_and_motion": "Co 100%"}, {"frequency_cm-1": 237, "symmetry": "B2g", "kinetic_energy_and_motion": "Co 99%"}, {"frequency_cm-1": 260, "symmetry": "B3g", "kinetic_energy_and_motion": "Co 97%"}, {"frequency_cm-1": 268, "symmetry": "B2g", "kinetic_energy_and_motion": "Co 97%"}, {"frequency_cm-1": 294, "symmetry": "Ag", "kinetic_energy_and_motion": "Co 98%"}, {"frequency_cm-1": 324, "symmetry": "B2g", "kinetic_energy_and_motion": "Co 100%"}, {"frequency_cm-1": 359, "symmetry": "B1g", "kinetic_energy_and_motion": "C 87%; stretches Co–C"}, {"frequency_cm-1": 410, "symmetry": "B3g", "kinetic_energy_and_motion": "C 78%, Co 22%; stretches Co–C"}, {"frequency_cm-1": 503, "symmetry": "B2g", "kinetic_energy_and_motion": "C 87%; stretches Co–C"}, {"frequency_cm-1": 515, "symmetry": "Ag", "kinetic_energy_and_motion": "C 95%; stretches Co–C"}, {"frequency_cm-1": 577, "symmetry": "Ag", "kinetic_energy_and_motion": "C 91%; stretches Co–C"}, {"frequency_cm-1": 603, "symmetry": "B2g", "kinetic_energy_and_motion": "C 96%; stretches Co–C"}], "optical_modes_by_where_symmetry_allows_them": {"Raman": "7Ag + 5B1g + 7B2g + 5B3g", "infrared": "6B1u + 4B2u + 6B3u", "neither Raman nor infrared": "5Au"}}, "ground_state": {"method": "r²SCAN", "program": "dft", "energy_above_hull_meV_per_atom": 234, "magnetic_order": "ferromagnetic"}, "notes_on_the_results": {"notes": ["In r²SCAN the crystal has no gap, so any laser would be in resonance.", "A separate calculation of its harmonic spectrum, by frozen waves, found no imaginary mode at its own wavevectors.", "The remaining notes are on the crystal's structure and ground state.", "Learned potentials relaxed some other structures of this formula and put them higher, and DFT didn't calculate them, so one may still be lower."]}, "run_times": {"this_property": ["r²SCAN finite-difference Γ-point phonons with their ground state (16 atoms, 640 k-points, spin-polarised): 29 min on 16 vCPUs (AMD EPYC)."]}}